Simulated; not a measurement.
{"formula": "SrAgPuCl6", "space_group": "P-31c", "property": "Bader charges", "method": {"name": "r²SCAN+U (U = 1 eV on Pu), with Bader's analysis of the density", "program": "our DFT code", "known_error": "In our tests on over 100 crystals, our DFT code's and VASP's mean charges of an element differed by 0.01 e in the median, and by about 0.3 e at most, in perchlorates, where our DFT code's match a calculation with all the electrons."}, "notes": ["A Bader charge is not an oxidation state: in a salt it's usually smaller, and in an alloy it also counts how the atoms share the space.", "Our own script averages the atoms' charges, and gives any maximum of the density on a bond between two like atoms of a non-metal or metalloid to those atoms.", "The values leave out spin–orbit coupling.", "The remaining notes are on the crystal's structure and ground state.", "With spin–orbit coupling a gap in r²SCAN+U is usually too narrow, so it needn't be nearer the real one than the gap without.", "r²SCAN+U can choose the wrong magnetic order, or give one to a crystal that really has none."], "caution": "The crystal's structure or ground state is in some doubt; see the notes after the results.", "values": {"mean_charges_e": {"Ag": 0.68, "Sr": 1.63, "Pu": 2.05, "Cl": -0.73}, "mean_basin_volumes_Å3": {"Ag": 21.2, "Sr": 19.0, "Pu": 20.6, "Cl": 33.3}}, "structure": {"cell": {"a": 7.199, "c": 11.731}, "sites": [["Ag", "2b", 0, 0, 0], ["Sr", "2c", "1/3", "2/3", 0.25], ["Pu", "2d", "2/3", "1/3", 0.25], ["Cl", "12i", 0.017, 0.3428, 0.6239]], "relaxed_in": "r²SCAN+U (U = 1 eV on Pu)", "starting_structure": "a calculated one from the Alexandria database"}, "ground_state": {"method": "r²SCAN+U", "program": "our DFT code", "energy_above_hull_meV_per_atom": 67, "magnetic_order": "ferromagnetic", "kind_of_order_is_decided_in_this_method": false}, "notes_on_the_results": {"notes": ["The remaining notes are on the crystal's structure and ground state.", "The ground state's moments on plutonium are the spins alone, without the orbital moments that spin–orbit coupling brings. The real moments on plutonium, and their order, may be quite different, or they may vanish.", "The magnetic order is undecided, since the lowest states are too close to rank with confidence. The spins lie 7.2 Å or more apart and hardly couple, so they would be paramagnetic at all but the lowest temperatures.", "An order of the f orbitals strains the crystal by up to 0.7% and shifts atoms by up to 0.02 Å, which is averaged out in the structure that is given."]}, "run_times": {"this_property": ["Our DFT code, r²SCAN+U single point with Bader charges (18 atoms, 81 k-points, spin-polarised): 38 s on 16 vCPUs (AMD EPYC)."]}}